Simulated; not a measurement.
{"formula": "MnCrBr6", "space_group": "C2/m", "property": "plasma frequency and Fermi velocity", "method": {"name": "r²SCAN+U+rVV10 (U = 1.7 eV on Mn and 1 eV on Cr)", "program": "The DFT code and BoltzTraP2 26.3.1", "known_error": "In our tests on 28 metals, its plasma frequencies missed the measured ones by 13% in the median and were mostly too high, most of all in the magnets Fe and FeSn, at 1.7 and 2.6 times the measured."}, "notes": ["BoltzTraP2 interpolated the bands from 719 irreducible k-points. The sums over the Fermi surface are at 300 K, without spin–orbit coupling. The plasma frequency is Drude's, unscreened. All electrons are taken to have one mean free path λ, which isn't calculated. Correlations that make electrons heavier are left out.", "These figures depend on the U, and this method can leave a real Mott insulator metallic.", "These are the figures of the magnetic order that is given, and can change much with that order.", "The remaining notes are on the crystal's structure and ground state.", "r²SCAN+U+rVV10 can choose the wrong magnetic order, or give one to a crystal that really has none."], "caution": "The crystal's structure or ground state is in some doubt; see the notes after the results.", "values": {"plasma_frequency_eV": 1.42, "rms_fermi_velocity_1e5_m_per_s": 1.95, "resistivity_times_mean_free_path_1e-16_ohm_m2": 56.1, "lowest_plasma_frequency_eV": 0.91, "highest_plasma_frequency_eV": 2.05, "resistivity_times_mean_free_path_along_best_axis_1e-16_ohm_m2": 33.9, "resistivity_times_mean_free_path_along_worst_axis_1e-16_ohm_m2": 86.1, "spin_polarisation_of_current_percent": 100}, "structure": {"cell": {"a": 6.427, "b": 11.153, "c": 6.279, "beta": 95.01}, "sites": [["Mn", "2a", 0, 0, 0], ["Cr", "2c", 0, 0, 0.5], ["Br", "4i", 0.3133, 0, 0.2867], ["Br", "8j", 0.1553, 0.1554, 0.756]], "relaxed_in": "r²SCAN+U+rVV10 (U = 1.7 eV on Mn and 1 eV on Cr)", "starting_structure": "a calculated one from the Alexandria database"}, "ground_state": {"method": "r²SCAN+U+rVV10", "program": "dft", "energy_above_hull_meV_per_atom": 85, "magnetic_order": "ferromagnetic", "kind_of_order_is_decided_in_this_method": false}, "notes_on_the_results": {"notes": ["The plasma frequency is 2.05 eV at 7° from [101], 1.01 at 6° from [10−1] and 0.91 along b, with a root mean square of 1.42.", "The resistivity times λ is 33.9 × 10⁻¹⁶ Ω m² at 15° from [101], 80.7 at 14° from [10−1] and 86.1 along b, with a harmonic mean of 56.1.", "The mean plasma frequency is 1.42 eV for the majority spin and 0.00 eV for the minority spin, which add in squares. In these sums the two spins have 0.57 and 0.00 states per eV and atom. With one relaxation time, the current's spin polarisation is 100%, in favour of the majority spin.", "The remaining notes are on the crystal's structure and ground state.", "The magnetic order is undecided, since the lowest states are too close to rank with confidence.", "The crystal comes out as a metal with its U, which suits insulators: a U favours moments, and an order of charges or orbitals that would open a gap can be missed."]}, "run_times": {"this_property": ["r²SCAN+U+rVV10 single point with band energies, 5 runs (8 atoms, 432 k-points, spin-polarised): from 18 s (bands at 320 k-points) to 40 s (bands at 265 k-points) on 16 vCPUs, summing to 2.2 min.", "BoltzTraP2, band interpolation and Boltzmann transport, 3 runs (8 atoms, 5 bands): from 2 s (107 irreducible k-points) to 4 s (719 irreducible k-points) on 4 vCPUs (AMD EPYC), summing to 8 s.", "Together these used 36 vCPU-minutes."]}}